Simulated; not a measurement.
{"material": "amorphous SiO₂/largely crystalline HfO₂ with an oxide layer of 75% Yb and 25% Be", "family": "dipole layers between amorphous silica and largely crystalline hafnia", "design": {"dopant": "Be", "codopant": "Yb", "share": 75}, "added_cations_1e14_per_cm2": {"Be": 1.81, "Yb": 5.44}, "method": "Learned potentials made this structure. NEP89 quenched the two films, and PET-MAD relaxed them, and then, with every mass set to 25 u, melted the middle of the stack at 5000 K, held it at 3200 K for 4.5 ps, cooled it to 1400 K in 9 ps and then to 100 K, and relaxed it. r²SCAN in VASP at 420 eV (PAW, Γ point, dipole correction) then relaxed it for up to 12 steps, towards 0.12 eV/Å. Atoms tagged 0 stayed where the potentials put them, and those tagged 2 moved as one body. A threshold shift is the vacuum step of a blank, which is the same stack with a layer of HfO₂, less this stack's. The learned potential is poor for open 4f shells, so it melted Lu in place of Yb, and only the DFT relaxation tells the two apart. There Yb is trivalent, with its 4f electrons held in the core, so their levels are left out of the gap. Our DFT code has no PAW file of Eu, Gd or Yb with 4f in the core, so VASP calculated these cells. The undoped ones are our DFT code's.", "check_against_measurements": "This method missed its check: for six elements, differences between mean shifts were 0.32 V off, where 0.25 was allowed and predicting no change gives 0.44. That supports a large change's direction, and not its size. The other quantities are unchecked. No measured shift was compared for Be. No measured shift was compared for Yb.", "limits": "There is no silicon channel, gate metal or fixed charge, and the layer was put at the interface by hand. The potentials have no explicit long-range electrostatics. PET-MAD's energies favour large dipoles more than r²SCAN's do, so it probably exaggerates differences between layers. The slab's free faces can set its gap. The melt's height is fixed by an assumed volume for each oxide, which the added thickness mostly repeats.", "note": "This is one small glass. Its step scatters from glass to glass by 0.6 to 1.2 V, depending on the layer, so only the mean of many is a prediction. A state's shares are of its weight inside VASP's PAW spheres, and another division would give other shares.", "zero_of_the_shifts": "The blank only adds HfO₂ to HfO₂, which should shift nothing, yet its vacuum step lies 0.26 ± 0.05 V from that of the stack with no layer, for an unknown cause. So the zero of these shifts is unsure by about that much, and those from the blank were mostly more negative than the measured ones.", "threshold_shift_of_all_cells_V": {"mean": -0.31, "standard_error": 0.082, "cells": 125, "mean_from_the_stack_with_no_layer": -0.051}, "left_out_of_the_mean_because": "the gap was under 0.2 eV", "r2SCAN": {"vacuum_step_hafnia_less_silica_eV": -2.893, "slab_gap_eV": 0.068, "highest_filled_state_shares": {"O": 0.98, "Si": 0.02, "Hf": 0.0, "Yb": 0.0, "Be": 0.0}, "lowest_empty_state_shares": {"O": 0.16, "Si": 0.0, "Hf": 0.83, "Yb": 0.01, "Be": 0.0}, "threshold_shift_V": 1.603, "largest_force_left_eV_per_angstrom": 1.142, "dopants": {"Be": {"effective_coordination_number": 2.94, "oxygen_bond_angstrom": 1.547, "share_of_its_oxygens_on_Si": 0.33, "share_of_its_oxygens_on_Hf": 0.67}, "Yb": {"effective_coordination_number": 5.04, "oxygen_bond_angstrom": 2.202, "share_of_its_oxygens_on_Si": 0.54, "share_of_its_oxygens_on_Hf": 0.57}}, "Si_O_Si_bridges": 38, "oxygens_on_one_Si": 20, "O_O_bonds": 0}, "structure_from_the_learned_potentials": {"cell_angstrom": [10.5, 10.5, 29.0], "elements": "O Si O Si O O O Si Si Si Si O O O O O O O Si O O O O O O O O Si Si O O O Si Si Si Si O O O O O Si O Si Si O O Si O O O Si Si Si O O Si O O O O O O O O O O Si Si O O Si O O O Hf Hf O O O O Hf Hf O O Hf O O O Hf Hf O Hf O O O O O O Hf Hf Hf O Hf Hf O O O O O O O O O Hf Hf Hf O O O O Hf Hf O O O Hf O O Hf O Hf Hf O Hf O O O O Hf O O O O O O Yb O O Yb Be Yb O O Be Yb O Yb O O O Yb O", "tags": "0001110010001000011100110010001011000011000011100001111111001111101111101221112211222212211111211122221112111111111222212222221111212121221222221111111111111111111", "positions_angstrom": [[5.39, 8.342, 5.959], [2.246, 3.444, 6.043], [2.34, 6.485, 8.027], [3.544, 8.753, 11.236], [9.951, 5.563, 11.666], [7.11, 0.262, 17.622], [1.194, 2.421, 5.325], [0.856, 8.887, 6.541], [7.469, 1.888, 11.155], [4.861, 2.137, 6.657], [2.404, 6.354, 6.398], [0.125, 1.775, 7.65], [9.742, 9.106, 10.385], [1.341, 10.381, 6.104], [5.27, 7.155, 8.274], [6.27, 3.005, 6.669], [5.158, 4.375, 8.518], [3.877, 3.396, 10.512], [1.915, 0.98, 11.252], [6.411, 10.176, 14.369], [3.773, 2.955, 5.75], [7.704, 4.504, 8.553], [8.214, 8.953, 16.02], [3.458, 4.366, 13.09], [3.962, 6.274, 6.029], [1.108, 8.76, 8.139], [2.181, 8.016, 10.455], [6.443, 4.4, 7.522], [5.823, 9.786, 6.572], [7.312, 9.922, 5.984], [7.838, 0.421, 10.552], [1.628, 7.661, 5.803], [5.386, 7.362, 18.755], [6.557, 5.682, 14.909], [0.986, 2.712, 8.63], [5.941, 8.342, 9.13], [6.418, 5.698, 6.53], [5.719, 9.681, 8.201], [3.1, 10.345, 11.138], [3.522, 7.977, 12.635], [4.353, 1.982, 8.208], [0.433, 1.247, 6.147], [5.031, 0.62, 6.099], [8.786, 10.09, 6.536], [0.13, 10.29, 13.572], [4.906, 8.509, 10.409], [8.26, 1.186, 15.412], [1.553, 7.498, 9.04], [9.752, 8.802, 6.273], [9.444, 0.815, 5.685], [1.853, 4.984, 5.708], [2.886, 3.713, 11.712], [0.36, 5.048, 10.386], [7.613, 0.588, 13.911], [0.766, 0.205, 12.123], [2.261, 2.283, 12.162], [8.32, 10.474, 16.57], [6.196, 2.403, 10.262], [0.121, 3.906, 9.277], [8.699, 10.322, 8.152], [7.465, 8.4, 9.605], [7.398, 5.822, 16.343], [3.304, 9.209, 15.681], [0.373, 6.547, 9.656], [1.5, 1.66, 9.816], [2.088, 3.343, 7.642], [1.789, 4.762, 11.112], [8.459, 9.733, 9.65], [4.952, 3.002, 9.381], [8.684, 2.914, 11.315], [5.193, 4.819, 15.207], [5.295, 6.881, 6.673], [2.001, 9.574, 18.047], [7.662, 0.594, 23.671], [7.333, 9.344, 21.857], [5.252, 1.75, 18.344], [2.939, 9.539, 19.875], [6.26, 7.824, 20.057], [10.102, 0.599, 23.62], [4.805, 9.35, 21.661], [10.379, 3.647, 14.678], [2.479, 7.781, 17.029], [0.971, 4.094, 22.146], [2.41, 4.092, 23.673], [4.852, 7.598, 23.619], [8.807, 5.844, 23.246], [8.654, 2.849, 18.187], [7.661, 4.094, 23.675], [2.084, 2.344, 21.858], [8.389, 2.119, 20.017], [8.876, 7.229, 16.905], [7.113, 1.661, 12.8], [4.17, 4.828, 17.062], [3.715, 0.834, 19.59], [2.411, 0.593, 23.672], [4.489, 0.637, 17.003], [9.889, 6.564, 15.216], [7.446, 5.008, 13.784], [7.334, 2.345, 21.859], [3.556, 5.843, 23.247], [3.557, 9.342, 23.246], [6.221, 4.095, 22.147], [5.922, 7.134, 14.458], [7.361, 4.553, 18.209], [7.269, 9.525, 19.323], [2.083, 9.344, 21.858], [1.196, 0.442, 20.02], [2.774, 4.407, 15.548], [5.52, 5.775, 18.476], [1.096, 3.871, 19.978], [1.561, 1.792, 17.419], [3.714, 3.214, 18.465], [5.916, 3.395, 17.328], [6.491, 0.9, 19.962], [2.14, 2.291, 19.282], [0.97, 0.594, 22.147], [8.807, 2.344, 23.248], [10.102, 4.099, 23.616], [10.056, 2.351, 21.662], [4.194, 6.864, 16.399], [7.662, 7.594, 23.672], [0.971, 7.594, 22.144], [8.807, 9.344, 23.247], [2.411, 7.592, 23.67], [10.055, 9.353, 21.66], [10.055, 5.853, 21.661], [0.025, 9.46, 18.927], [8.889, 5.86, 18.472], [8.785, 8.453, 18.686], [0.856, 5.07, 15.69], [2.084, 5.842, 21.858], [2.691, 0.655, 15.985], [6.221, 7.594, 22.146], [2.34, 5.827, 17.786], [6.22, 0.593, 22.146], [6.994, 3.76, 19.98], [7.334, 5.843, 21.86], [10.102, 7.599, 23.617], [8.952, 0.239, 19.767], [3.556, 2.343, 23.248], [4.806, 2.35, 21.664], [4.851, 4.098, 23.619], [4.852, 0.595, 23.618], [4.805, 5.852, 21.663], [0.195, 4.302, 17.299], [9.781, 0.178, 17.268], [10.136, 2.3, 16.513], [0.345, 7.678, 17.42], [1.824, 6.954, 15.116], [5.504, 8.896, 15.711], [0.457, 7.564, 14.695], [0.106, 7.794, 11.567], [3.869, 7.977, 18.908], [0.804, 0.46, 14.877], [3.383, 3.441, 14.434], [0.533, 5.761, 19.062], [9.024, 10.451, 13.38], [3.808, 6.443, 14.13], [3.347, 1.983, 14.806], [0.307, 8.616, 13.577], [6.195, 8.35, 17.738], [9.037, 4.092, 12.965], [1.105, 7.938, 19.972]]}, "structure_after_r2SCAN": {"cell_angstrom": [10.5, 10.5, 29.0], "elements": "O Si O Si O O O Si Si Si Si O O O O O O O Si O O O O O O O O Si Si O O O Si Si Si Si O O O O O Si O Si Si O O Si O O O Si Si Si O O Si O O O O O O O O O O Si Si O O Si O O O Hf Hf O O O O Hf Hf O O Hf O O O Hf Hf O Hf O O O O O O Hf Hf Hf O Hf Hf O O O O O O O O O Hf Hf Hf O O O O Hf Hf O O O Hf O O Hf O Hf Hf O Hf O O O O Hf O O O O O O Yb O O Yb Be Yb O O Be Yb O Yb O O O Yb O", "tags": "0001110010001000011100110010001011000011000011100001111111001111101111101221112211222212211111211122221112111111111222212222221111212121221222221111111111111111111", "positions_angstrom": [[5.39, 8.342, 5.959], [2.246, 3.444, 6.043], [2.34, 6.485, 8.027], [3.491, 8.798, 11.197], [9.772, 5.614, 11.617], [6.763, 0.433, 17.465], [1.194, 2.421, 5.325], [0.856, 8.887, 6.541], [7.409, 1.983, 11.013], [4.861, 2.137, 6.657], [2.404, 6.354, 6.398], [0.125, 1.775, 7.65], [9.729, 9.19, 10.402], [1.341, 10.381, 6.104], [5.27, 7.155, 8.274], [6.27, 3.005, 6.669], [5.158, 4.375, 8.518], [3.755, 3.518, 10.434], [1.863, 1.02, 11.243], [6.145, 10.292, 14.143], [3.773, 2.955, 5.75], [7.704, 4.504, 8.553], [7.823, 9.086, 15.888], [3.319, 4.459, 13.037], [3.962, 6.274, 6.029], [1.108, 8.76, 8.139], [2.162, 8.03, 10.444], [6.443, 4.4, 7.522], [5.823, 9.786, 6.572], [7.312, 9.922, 5.984], [7.841, 0.523, 10.484], [1.628, 7.661, 5.803], [4.949, 7.598, 18.578], [6.233, 5.771, 14.813], [0.986, 2.712, 8.63], [5.941, 8.342, 9.13], [6.418, 5.698, 6.53], [5.719, 9.681, 8.201], [3.022, 10.371, 11.14], [3.395, 8.078, 12.637], [4.353, 1.982, 8.208], [0.433, 1.247, 6.147], [5.031, 0.62, 6.099], [8.786, 10.09, 6.536], [-0.108, 10.403, 13.46], [4.868, 8.539, 10.404], [7.936, 1.324, 15.262], [1.553, 7.498, 9.04], [9.752, 8.802, 6.273], [9.444, 0.815, 5.685], [1.853, 4.984, 5.708], [2.785, 3.766, 11.656], [0.219, 5.063, 10.366], [7.371, 0.712, 13.742], [0.651, 0.339, 12.104], [2.277, 2.304, 12.149], [7.957, 10.618, 16.418], [6.062, 2.427, 10.264], [0.121, 3.906, 9.277], [8.699, 10.322, 8.152], [7.441, 8.461, 9.675], [7.074, 5.953, 16.248], [2.971, 9.414, 15.602], [0.356, 6.568, 9.66], [1.476, 1.679, 9.819], [2.088, 3.343, 7.642], [1.6, 4.789, 11.202], [8.44, 9.784, 9.642], [4.874, 3.049, 9.349], [8.648, 2.972, 11.233], [4.859, 4.954, 15.182], [5.295, 6.881, 6.673], [1.57, 9.781, 17.871], [7.199, 0.803, 23.483], [6.871, 9.553, 21.669], [4.731, 2.032, 18.333], [2.474, 9.73, 19.693], [5.82, 8.051, 19.888], [9.64, 0.808, 23.432], [4.342, 9.559, 21.473], [10.068, 3.797, 14.586], [2.111, 7.993, 16.838], [0.508, 4.303, 21.958], [1.948, 4.302, 23.485], [4.389, 7.808, 23.431], [8.344, 6.053, 23.058], [8.232, 3.085, 18.055], [7.199, 4.303, 23.487], [1.621, 2.553, 21.67], [7.933, 2.327, 19.85], [8.525, 7.401, 16.753], [6.988, 1.836, 12.664], [3.764, 5.046, 16.957], [3.184, 1.065, 19.536], [1.949, 0.802, 23.484], [4.031, 0.903, 17.014], [9.551, 6.71, 15.115], [7.139, 5.04, 13.742], [6.871, 2.554, 21.671], [3.093, 6.052, 23.059], [3.094, 9.551, 23.058], [5.758, 4.304, 21.959], [5.612, 7.215, 14.328], [6.958, 4.773, 18.08], [6.851, 9.742, 19.126], [1.621, 9.553, 21.67], [0.702, 0.638, 19.859], [2.42, 4.609, 15.408], [5.103, 6.007, 18.345], [0.594, 4.077, 19.838], [1.116, 2.01, 17.315], [3.221, 3.483, 18.437], [5.459, 3.622, 17.331], [6.038, 1.098, 19.81], [1.653, 2.501, 19.157], [0.507, 0.803, 21.959], [8.345, 2.554, 23.06], [9.64, 4.308, 23.428], [9.594, 2.56, 21.474], [3.807, 7.039, 16.259], [7.199, 7.803, 23.484], [0.509, 7.803, 21.956], [8.344, 9.553, 23.059], [1.948, 7.802, 23.482], [9.593, 9.562, 21.472], [9.592, 6.062, 21.473], [-0.416, 9.678, 18.76], [8.487, 6.088, 18.366], [8.364, 8.656, 18.53], [0.522, 5.247, 15.572], [1.621, 6.052, 21.67], [2.303, 0.831, 15.944], [5.758, 7.803, 21.958], [1.889, 6.034, 17.574], [5.758, 0.802, 21.958], [6.599, 4.014, 19.868], [6.871, 6.052, 21.672], [9.64, 7.808, 23.429], [8.501, 0.456, 19.621], [3.094, 2.552, 23.06], [4.343, 2.559, 21.476], [4.389, 4.307, 23.431], [4.39, 0.805, 23.43], [4.342, 6.062, 21.474], [-0.243, 4.52, 17.155], [9.413, 0.348, 17.126], [9.74, 2.512, 16.378], [-0.045, 7.892, 17.261], [1.486, 7.097, 14.949], [5.177, 9.008, 15.439], [0.108, 7.691, 14.568], [0.003, 7.792, 11.505], [3.418, 8.178, 18.738], [0.483, 0.577, 14.812], [3.093, 3.582, 14.361], [0.126, 5.985, 18.902], [8.793, 10.568, 13.272], [3.509, 6.494, 14.014], [2.97, 2.159, 14.813], [0.038, 8.736, 13.476], [5.743, 8.583, 17.555], [8.73, 4.213, 12.85], [0.675, 8.155, 19.819]]}, "run_times": ["melt and quench of 2 cells with the learned potential PET-MAD, 64 runs (163 atoms): 3,358 to 9,322 s each on 4 vCPUs (AMD EPYC).", "r²SCAN relaxation in VASP, 128 runs (163 atoms): 1,114 to 22,033 s each on 16 vCPUs (AMD EPYC, Intel Xeon).", "HSE06 single point in VASP, 4 runs (163 atoms): 1,211 to 2,397 s each on 16 vCPUs (AMD EPYC, Intel Xeon)."]}